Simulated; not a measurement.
{"formula": "In2S3", "space_group": "P6_1", "property": "lattice thermal conductivity", "of": {"temperature_K": 600}, "method": {"name": "the phonons' Boltzmann equation with three-phonon, four-phonon and isotope scattering, and wave-like tunnelling between branches, on forces from r²SCAN+rVV10", "program": "The DFT code, phono3py 4.13 and FourPhonon 1.3, with our own scripts for the force constants", "known_error": "In our test of r²SCAN near 300 K on 7 crystals with such strongly damped phonons, it was typically a factor of 1.4 from the measured value, and mostly too low."}, "notes": ["The conductivity is a mean over directions, for the perfect lattice as it is at 0 K, whether or not that survives to this temperature.", "The force constants were fitted to the forces in 48 randomly displaced supercells, with Born charges found by perturbation theory with r²SCAN.", "The strongest bonds set the cubic forces' share, which says little of a loosely held atom.", "The carriers' medians are weighted by the heat that each mode carries, and that of the free path needn't be the product of the other two. These medians follow whichever modes still carry the heat, so more scattering can raise them.", "Branches are counted from the lowest at each wavevector.", "The phonons' mesh has 147 wavevectors, and a listed mode's share of the heat is that of all its equivalent wavevectors together. The modes nearest Γ also stand for the longer waves that the mesh misses, so their shares, and those of the lowest frequencies, depend on the mesh. The four-phonon rates are sampled at random, so the lifetime and share of a mode that is scattered mostly that way can be far off.", "Tunnelling between branches is in the conductivity, and is left out of the shares of the heat and of the medians.", "An element's sites are numbered in the order in which the structure lists them.", "Wavevectors q are in the reciprocal axes of the conventional cell.", "The remaining notes are on the crystal's structure and ground state.", "The gap in r²SCAN+rVV10 is typically 20 to 30% too narrow, by our tests."], "caution": "Some of these results are doubtful; see the notes after them.", "structure": {"cell": {"a": 6.93, "c": 18.528}, "sites": [["In", "6a", -0.0058, 0.2975, 0], ["In", "6a", 0.0231, 0.3545, 0.3597], ["S", "6a", 0.0305, 0.3504, 0.4952], ["S", "6a", 0.0408, 0.3607, 0.1455], ["S", "6a", 0.0716, 0.7306, 0.3558]], "relaxed_in": "r²SCAN+rVV10", "starting_structure": "a guess, made by putting other elements into another crystal's structure, and relaxing or resizing it with learned potentials"}, "values": {"conductivity_W_per_m_K": 1.1, "conductivity_by_axis_W_per_m_K": {"a": 1.0, "b": 1.0, "c": 1.3}, "isotopically_pure_conductivity_W_per_m_K": 1.1, "conductivity_in_100_nm_grains_W_per_m_K": 0.8, "conductivity_by_axis_within_one_100_nm_grain_W_per_m_K": {"a": 0.75, "b": 0.75, "c": 0.9}, "frequency_below_which_heat_is_carried_in_100_nm_grains_cm-1": {"50%": 28, "90%": 73}, "percent_of_heat_by_the_lowest_three_branches_in_100_nm_grains": 60, "lattice_thermal_diffusivity_mm2_per_s": 0.7, "isochoric_heat_capacity_MJ_per_m3_K": 1.57, "heat_carriers": {"median_free_path_nm": 33, "median_speed_km_per_s": 1.7, "median_lifetime_ps": 18, "percent_of_heat_capacity_that_carries_half_the_heat": 0.39}, "frequency_below_which_heat_is_carried_cm-1": {"50%": 25, "90%": 54}, "percent_of_heat_by_frequency_cm-1": {"0 to 20": 42, "20 to 30": 26, "30 to 40": 16, "40 to 50": 5, "50 to 60": 2, "60 to 70": 2, "70 to 80": 2, "80 to 90": 1, "over 90": 4}, "percent_of_heat_by_branch": {"1": 31, "2": 26, "3": 14, "4": 7, "5": 7, "6": 1, "7 to 90": 14}, "modes_that_carry_the_most_heat": [{"branch": 2, "at": "q = (1/7, 0, 0)", "equivalent_wavevectors": 6, "frequency_cm-1": 16, "speed_km_per_s": 1.9, "lifetime_ps": 55, "percent_of_heat": 9.2}, {"branch": 3, "at": "q = (1/7, 0, 0)", "equivalent_wavevectors": 6, "frequency_cm-1": 26, "speed_km_per_s": 3.0, "lifetime_ps": 19, "percent_of_heat": 7.8}, {"branch": 1, "at": "q = (1/7, 0, 0)", "equivalent_wavevectors": 6, "frequency_cm-1": 13, "speed_km_per_s": 1.7, "lifetime_ps": 54, "percent_of_heat": 7.6}, {"branch": 1, "at": "q = (0, 0, 1/3)", "equivalent_wavevectors": 2, "frequency_cm-1": 11, "speed_km_per_s": 2.1, "lifetime_ps": 120, "percent_of_heat": 6.9}, {"branch": 1, "at": "q = (1/7, 0, 1/3)", "equivalent_wavevectors": 12, "frequency_cm-1": 18, "speed_km_per_s": 1.7, "lifetime_ps": 26, "percent_of_heat": 6.2}, {"branch": 5, "at": "q = (1/7, 0, 1/3)", "equivalent_wavevectors": 12, "frequency_cm-1": 33, "speed_km_per_s": 2.4, "lifetime_ps": 14, "percent_of_heat": 6.1}, {"branch": 2, "at": "q = (1/7, 0, 1/3)", "equivalent_wavevectors": 12, "frequency_cm-1": 18, "speed_km_per_s": 1.7, "lifetime_ps": 25, "percent_of_heat": 5.9}, {"branch": 2, "at": "q = (0, 0, 1/3)", "equivalent_wavevectors": 2, "frequency_cm-1": 13, "speed_km_per_s": 1.8, "lifetime_ps": 99, "percent_of_heat": 4.4}], "heat_capacity_weighted_anharmonic_linewidth_percent_of_frequency": 4.8, "cubic_forces_at_classical_thermal_displacements_percent_of_harmonic": 26, "four_phonon_percent_of_heat_carrying_phonons_scattering": 15, "tunnelling_percent_of_conductivity": 20}, "ground_state": {"method": "r²SCAN+rVV10", "program": "dft", "energy_above_hull_meV_per_atom": 42, "magnetic_order": "none"}, "notes_on_the_results": {"notes": ["The conductivity would be 15% higher without four-phonon scattering, and unchanged in the relaxation-time approximation.", "Our own correction for the longest sound waves, which phono3py's mesh samples poorly, gives 18% of the conductivity.", "The grains' walls are taken to scatter every phonon. The conductivity in grains includes 0.22 W/(m K) of tunnelling, which was calculated again with the walls' scattering added to the modes' widths. The values by axis within one grain include tunnelling.", "Tunnelling isn't calculated again for the mean values without four-phonon scattering and with one isotope of each element, but is held at 0.22 W/(m K).", "By the fitted force constants, the lowest optical mode at Γ is 31 cm⁻¹, moving the atoms mostly perpendicular to c, with 70% of its kinetic energy on In (37% on In2 and 32% on In1) and 30% on S (12% on S2 and 11% on S3); and the lowest mode of the waves that double the cell, at A, is 17 cm⁻¹, moving the atoms mostly perpendicular to c, with 72% of its kinetic energy on In (36% on In2 and 35% on In1) and 28% on S. Under 40 cm⁻¹ the fit can be off by tens of cm⁻¹, and can hide a weak instability. A mode can be low because its atoms are heavy, so these shares needn't show which atom is held most loosely.", "At 600 K its phonons are strongly damped. Heat then also shifts their frequencies, which is left out, and can change the value by a third or more.", "A separate calculation of its harmonic spectrum, by frozen waves, found no imaginary mode at its own wavevectors.", "The remaining notes are on the crystal's structure and ground state.", "The crystal lies 42 meV per atom above another structure of this formula, a measured one (COD 4000813) in space group I4_1/amd."]}, "run_times": {"this_property": ["Drawing of randomly displaced supercells: 2 s on 4 vCPUs (Intel Xeon).", "r²SCAN+rVV10 single point, 52 runs: from 8 s (90 atoms, 3 k-points) to 3.2 min (150 atoms, 2×2×2 k-mesh) on 16 vCPUs, summing to 29 min.", "r²SCAN DFPT permittivity and Born charges with their ground state (30 atoms, 32 k-points, further k-points of its own for the field's response): 42 s on 16 vCPUs (AMD EPYC).", "phono3py and FourPhonon, phonon Boltzmann transport with three-phonon scattering and randomly sampled four-phonon processes, after a fit of force constants to given forces (30 atoms, 147 three-phonon q-points): 3.5 min on 16 vCPUs (AMD EPYC).", "Together these used 9.0 vCPU-hours."]}}